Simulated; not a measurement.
{"formula": "Ta4AlGeC2", "space_group": "P-6m2", "property": "surface energy and work function", "of": {"face": "(0 0 0 1)", "terminations": ["Ge, with Ta at 1.98 Å beneath it as cut", "Ta, with C at 1.21 Å, Ta at 2.42 Å and Al at 4.60 Å beneath it as cut"]}, "method": {"name": "r²SCAN on a slab", "program": "dft", "known_error": "In our r²SCAN tests, work functions were 0.2 eV too low on average and up to 0.7 (37 faces of 16 crystals), and five elements' mean surface energies within 21% of measurement; compounds' are untested."}, "notes": ["The surface stress is rough: in our test on one face of a metal, it went from 0.8 to 1.9 N/m with the mesh and the thickness.", "The cut breaks 34.8 Ta–Ge (2.69 Å) bonds per nm², for the two new faces together.", "The slab's two sides differ, so its energy and stress are their means, and any pair of numbers is in the order of the terminations.", "The slab is bare and stoichiometric. A learned potential (PET-OMat) chose its cut and starting positions, from which r²SCAN relaxed it, with its middle held. A reconstruction may have been missed, and no other thickness was tried.", "The values leave out spin–orbit coupling."], "structure": {"cell": {"a": 3.157, "c": 13.175}, "sites": [["Ta", "2g", 0, 0, 0.3494], ["Ta", "2h", "1/3", "2/3", 0.166], ["Al", "1a", 0, 0, 0], ["Ge", "1d", "1/3", "2/3", 0.5], ["C", "2i", "2/3", "1/3", 0.2574]], "relaxed_in": "r²SCAN", "starting_structure": "a calculated one from the Open Quantum Materials Database", "slab": {"atoms": 8, "thickness_A": 13.2, "surface_cell": {"a": 3.16, "b": 3.16, "gamma": 120.0}}}, "values": {"mean_surface_energy_J_per_m2": 2.16, "work_function_eV": [5.55, 4.94], "mean_tensile_surface_stress_averaged_over_directions_N_per_m": 6.0, "outer_atoms_move_out_from_slab_middle_A": [{"Ge": 0.26}, {"Ta": -0.01}]}, "ground_state": {"method": "r²SCAN", "program": "dft", "energy_above_hull_meV_per_atom": 37, "magnetic_order": "none"}, "run_times": {"this_property": ["The learned potential PET-OMat, first guess at the structure, which DFT may not use (8 atoms): 7 s on 4 vCPUs (Intel Xeon).", "The learned potential PET-OMat, screening and relaxations of candidate slabs, 3 runs (at most 112 atoms): from 45 s (1 face) to 3.7 min (13 faces) on 16 vCPUs, summing to 5.3 min.", "r²SCAN relaxation in a fixed cell (8 atoms, 144 k-points, cell with vacuum, 4 steps): 9 s on 4 vCPUs (Intel Xeon).", "r²SCAN relaxation in a fixed cell, 3 runs (cell with vacuum): from 47 s (32 atoms, 36 k-points, 6 steps) to 3.7 min (64 atoms, 18 k-points, 6 steps) on 16 vCPUs, summing to 5.6 min.", "r²SCAN single point, 4 runs (8 atoms): from 24 s (324 k-points, cell with vacuum) to 2.3 min (2,160 k-points) on 4 vCPUs (Intel Xeon), summing to 4.8 min.", "r²SCAN single point, 4 runs: from 59 s (16 atoms, 900 k-points) to 3.8 min (64 atoms, 36 k-points, cell with vacuum) on 16 vCPUs (Intel Xeon), summing to 7.8 min.", "Together these used 5.3 vCPU-hours.", "These runs were for 4 cuts of its faces together."]}}